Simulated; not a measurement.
{"material": "amorphous P₂Si₂O₉ on Si", "family": "amorphous insulators on silicon, germanium and other cubic channels", "design": {"channel": "Si", "host": "P", "guest": "Si", "share": 0.5, "nitrogen": 0}, "what": "one periodic stack of amorphous P₂Si₂O₉ and Si(001), with two interfaces", "formula": "O106P20Si108", "method": "A stack is periodic, with two abrupt interfaces on Si(001), and has no native oxide, interlayer, hydrogen or fixed charge. The insulator has just enough extra anions to take the electrons of the faces' cut bonds. The insulator was melted and quenched between the faces by the learned potential PET-MAD, with every mass set to 25 u, under restraints that keep the channel whole, its back bonds free of anions, the anions apart and the film unpolarised. Then r²SCAN relaxed it for up to about eight steps at one k-point, with the channel's inner planes held, and lined up the two sides by the potentials at their atoms. The insulator's edges are medians over 6 cells of the glass alone, which PET-MAD quenched and r²SCAN relaxed. They are from PBE0 with 1/ε∞ of exact exchange, in one snapshot of PET-MAD's zero-point and 300 K vibrations. The channel's edges are HSE06's at r²SCAN's lattice, with the valence edge raised as spin–orbit coupling raises r²SCAN's. The code is our DFT code, but for the channel's lattice and spin–orbit shift and the glass's ε∞, which are VASP's.", "check_against_measurements": {"summary": "This method failed its check, against internal photoemission from one group on 12 channels and photoemission from seven groups on silicon. Between channels, a change in the insulator's conduction edge over the channel's valence edge was 0.68 eV off (root mean square), where 0.5 was allowed and predicting no change gives 0.70. A change of insulator was 0.69 eV off for electrons, against 0.64, and 0.87 for holes, against 0.92. Without silica, both were about twice as far off as predicting no change. Against internal photoemission, the conduction edges of insulators other than silica lay 0.5 eV too low on silicon, on average, and 0.5 eV too high on germanium. Barriers for holes were 0.7 eV too high on average, and Al₂O₃'s and HfO₂'s on silicon 0.9 to 2.3 eV too high. Nine of the alloy channels weren't compared, SiGe among them. The channel's gap, which the barrier for electrons subtracts, is unchecked, as are the density, the permittivity and the bonds.", "properties": {}}, "caveats": ["The potential feels no long-range field, and it sets where the ions near the interface end up, and so the interface's dipole. Melting eight pairs again in r²SCAN moved their mean barriers by up to 0.7 eV, and the standard errors leave that out.", "A stack has a gap if r²SCAN gives it over 0.3 eV at its one k-point. The others are averaged in, and the mean is unsound if they are the majority.", "By our own rule, a cell is partly crystallised if its cations' strongest Bragg peak is over half a perfect crystal's. Glassy ones have 0.15 to 0.4 of it, and some lie between.", "The hybrid's gaps of these glasses can miss those of real films by about 2 eV either way. Silica's is 9.9 eV against a measured 8.9 (Afanas'ev and Stesmans, 2000)."], "against_photoemission": "This very pair wasn't compared. In the check's Si₀.₆Hf₀.₄O₂ on Si, the insulator's conduction edge over the channel's valence edge is 0.28 eV above one group's measured value, and the barrier for holes is 1.22 eV above one group's measured value. In the check's SiO₂ on Si, the insulator's conduction edge over the channel's valence edge is 0.11 eV below the median of 3 series of measurements (whose values span 0.2 eV), and the barrier for holes is 1.13 eV above the median of 5 series of measurements (whose values span 0.5 eV). This design may miss by another amount.", "this_stack": {"electron_barrier_ev": 2.806, "hole_barrier_ev": 5.279, "r2scan_gap_at_one_k_point_ev": 0.331}, "mean_of_all_stacks": {"electron_barrier_ev": 2.805, "hole_barrier_ev": 5.279, "percent_with_a_gap": 60.0}, "partly_crystallised": false, "strongest_bragg_peak_of_the_cations": 0.23, "mean_atom_of_the_channel_faces": {"bonds_to_insulator_anions": 2.188, "bonds_to_insulator_cations": 0.0, "bonds_along_the_face": 0.0, "share_with_under_four_bonds": 0.0}, "largest_force_left_ev_angstrom": 0.07, "quench_ps": 13.8, "structure_from_learned_potential": {"lattice_angstrom": [[10.88, 0.0, 0.0], [0.0, 10.88, 0.0], [0.0, 0.0, 33.503]], "sites_fractional": [["Si", 0.0498, 0.0339, 0.407], ["Si", 0.2629, 0.2535, 0.4192], ["Si", 0.9906, 0.4679, 0.4014], ["Si", 0.2673, 0.7892, 0.4059], ["Si", 0.4737, 0.9891, 0.4005], ["Si", 0.7809, 0.2687, 0.413], ["Si", 0.4783, 0.4767, 0.4007], ["Si", 0.6848, 0.6884, 0.41], ["Si", 0.1353, 0.3607, 0.3629], ["Si", 0.365, 0.1356, 0.3628], ["Si", 0.1276, 0.8834, 0.3622], ["Si", 0.3624, 0.6248, 0.367], ["Si", 0.6285, 0.3631, 0.3674], ["Si", 0.8784, 0.1194, 0.3708], ["Si", 0.6183, 0.8614, 0.3683], ["Si", 0.8637, 0.6176, 0.3695], ["Si", 0.9969, 0.2445, 0.3255], ["Si", 0.2518, 0.0042, 0.3224], ["Si", 0.9937, 0.7474, 0.3274], ["Si", 0.245, 0.4993, 0.3244], ["Si", 0.5021, 0.2474, 0.3245], ["Si", 0.7497, 0.9941, 0.3286], ["Si", 0.4937, 0.7453, 0.3252], ["Si", 0.7477, 0.4953, 0.3255], ["Si", 0.125, 0.125, 0.2841], ["Si", 0.375, 0.375, 0.2841], ["Si", 0.125, 0.625, 0.2841], ["Si", 0.375, 0.875, 0.2841], ["Si", 0.625, 0.125, 0.2841], ["Si", 0.875, 0.375, 0.2841], ["Si", 0.625, 0.625, 0.2841], ["Si", 0.875, 0.875, 0.2841], ["Si", 0.0, 0.0, 0.2436], ["Si", 0.25, 0.25, 0.2436], ["Si", 0.0, 0.5, 0.2436], ["Si", 0.25, 0.75, 0.2436], ["Si", 0.5, 0.0, 0.2436], ["Si", 0.75, 0.25, 0.2436], ["Si", 0.5, 0.5, 0.2436], ["Si", 0.75, 0.75, 0.2436], ["Si", 0.125, 0.375, 0.203], ["Si", 0.375, 0.125, 0.203], ["Si", 0.125, 0.875, 0.203], ["Si", 0.375, 0.625, 0.203], ["Si", 0.625, 0.375, 0.203], ["Si", 0.875, 0.125, 0.203], ["Si", 0.625, 0.875, 0.203], ["Si", 0.875, 0.625, 0.203], ["Si", 0.0, 0.25, 0.1624], ["Si", 0.25, 0.0, 0.1624], ["Si", 0.0, 0.75, 0.1624], ["Si", 0.25, 0.5, 0.1624], ["Si", 0.5, 0.25, 0.1624], ["Si", 0.75, 0.0, 0.1624], ["Si", 0.5, 0.75, 0.1624], ["Si", 0.75, 0.5, 0.1624], ["Si", 0.125, 0.125, 0.1218], ["Si", 0.375, 0.375, 0.1218], ["Si", 0.125, 0.625, 0.1218], ["Si", 0.375, 0.875, 0.1218], ["Si", 0.625, 0.125, 0.1218], ["Si", 0.875, 0.375, 0.1218], ["Si", 0.625, 0.625, 0.1218], ["Si", 0.875, 0.875, 0.1218], ["Si", 0.9937, 0.0114, 0.0822], ["Si", 0.256, 0.2397, 0.0786], ["Si", 0.0039, 0.4971, 0.0808], ["Si", 0.2495, 0.7508, 0.0831], ["Si", 0.499, 0.0041, 0.0814], ["Si", 0.7467, 0.2571, 0.0784], ["Si", 0.5068, 0.4989, 0.0801], ["Si", 0.7542, 0.7453, 0.0849], ["Si", 0.1386, 0.3789, 0.0403], ["Si", 0.3796, 0.1074, 0.0332], ["Si", 0.1161, 0.8758, 0.0475], ["Si", 0.3887, 0.6438, 0.0433], ["Si", 0.6203, 0.3741, 0.0344], ["Si", 0.8812, 0.139, 0.0378], ["Si", 0.6401, 0.8826, 0.0484], ["Si", 0.8685, 0.62, 0.0434], ["Si", 0.0029, 0.275, 0.9974], ["Si", 0.2467, 0.9443, 0.9981], ["Si", 0.9732, 0.772, 0.0092], ["Si", 0.2911, 0.4953, 0.0059], ["Si", 0.4348, 0.2582, 0.9821], ["Si", 0.7765, 0.9795, 0.0055], ["Si", 0.5332, 0.7621, 0.0044], ["Si", 0.7202, 0.5405, 0.9985], ["O", 0.4467, 0.6962, 0.7493], ["O", 0.7466, 0.8662, 0.6881], ["O", 0.9953, 0.2136, 0.6052], ["O", 0.3344, 0.1579, 0.4534], ["O", 0.8164, 0.3102, 0.8329], ["P", 0.6015, 0.0215, 0.5228], ["O", 0.7164, 0.5676, 0.564], ["Si", 0.0141, 0.7481, 0.6206], ["O", 0.1839, 0.2114, 0.7581], ["O", 0.6914, 0.7989, 0.5869], ["Si", 0.0785, 0.6025, 0.8866], ["O", 0.3799, 0.3732, 0.4158], ["Si", 0.9566, 0.6564, 0.8125], ["O", 0.4249, 0.1636, 0.6347], ["O", 0.6803, 0.852, 0.789], ["O", 0.5809, 0.5831, 0.4199], ["O", 0.3104, 0.2177, 0.9575], ["P", 0.4206, 0.7033, 0.5497], ["O", 0.4001, 0.4021, 0.991], ["O", 0.8085, 0.3775, 0.9026], ["O", 0.4796, 0.1462, 0.7114], ["O", 0.2379, 0.5674, 0.967], ["O", 0.8774, 0.8757, 0.9926], ["O", 0.2748, 0.8088, 0.9753], ["Si", 0.1887, 0.1498, 0.9421], ["Si", 0.3179, 0.939, 0.7992], ["P", 0.5499, 0.634, 0.7221], ["P", 0.6148, 0.8615, 0.6826], ["Si", 0.0397, 0.8198, 0.7013], ["P", 0.6557, 0.419, 0.6404], ["O", 0.3151, 0.9823, 0.6944], ["O", 0.4486, 0.783, 0.5888], ["O", 0.141, 0.3855, 0.5783], ["O", 0.7305, 0.7405, 0.4537], ["O", 0.0252, 0.9225, 0.7343], ["O", 0.1855, 0.7712, 0.4464], ["O", 0.1462, 0.1434, 0.4128], ["Si", 0.249, 0.4157, 0.6684], ["P", 0.8073, 0.2564, 0.8772], ["O", 0.2925, 0.7528, 0.5377], ["O", 0.8271, 0.7429, 0.5227], ["O", 0.0691, 0.2197, 0.958], ["O", 0.3401, 0.5849, 0.812], ["O", 0.1955, 0.1424, 0.8945], ["O", 0.9173, 0.4481, 0.5679], ["O", 0.5182, 0.8578, 0.965], ["O", 0.1998, 0.4266, 0.7867], ["O", 0.2569, 0.534, 0.4845], ["O", 0.9704, 0.7977, 0.7922], ["O", 0.1189, 0.8026, 0.592], ["P", 0.3757, 0.1953, 0.5899], ["Si", 0.5479, 0.1704, 0.9048], ["O", 0.1716, 0.5166, 0.8572], ["P", 0.1658, 0.2827, 0.7941], ["Si", 0.5678, 0.8706, 0.5953], ["P", 0.155, 0.4578, 0.4706], ["O", 0.6893, 0.8357, 0.9132], ["O", 0.7843, 0.5479, 0.9541], ["O", 0.4298, 0.1973, 0.8773], ["O", 0.9033, 0.1843, 0.5133], ["P", 0.043, 0.9165, 0.782], ["O", 0.5387, 0.9307, 0.7158], ["P", 0.9122, 0.3658, 0.8013], ["Si", 0.2984, 0.1529, 0.8605], ["O", 0.1806, 0.7488, 0.6945], ["P", 0.2047, 0.5435, 0.8132], ["O", 0.6752, 0.145, 0.5273], ["O", 0.0721, 0.5253, 0.4387], ["O", 0.519, 0.5084, 0.712], ["O", 0.3071, 0.5131, 0.6375], ["O", 0.0473, 0.7163, 0.9714], ["Si", 0.4389, 0.6914, 0.7979], ["Si", 0.7802, 0.7005, 0.5668], ["O", 0.5396, 0.0769, 0.4355], ["O", 0.5642, 0.9931, 0.5676], ["O", 0.5758, 0.6549, 0.8133], ["O", 0.8961, 0.7043, 0.5971], ["O", 0.8901, 0.3691, 0.4183], ["O", 0.5422, 0.021, 0.9128], ["Si", 0.4635, 0.2413, 0.6741], ["O", 0.3962, 0.0124, 0.7652], ["Si", 0.0656, 0.8294, 0.4676], ["P", 0.4196, 0.0166, 0.719], ["O", 0.1731, 0.6964, 0.908], ["O", 0.593, 0.3091, 0.6637], ["Si", 0.1875, 0.703, 0.9561], ["O", 0.6686, 0.2143, 0.8798], ["P", 0.8326, 0.6813, 0.4803], ["O", 0.7048, 0.3577, 0.6005], ["O", 0.1422, 0.332, 0.6496], ["O", 0.5443, 0.5014, 0.6254], ["Si", 0.0513, 0.4671, 0.5496], ["Si", 0.1475, 0.7465, 0.5479], ["P", 0.1139, 0.2732, 0.607], ["O", 0.9517, 0.7348, 0.461], ["O", 0.6156, 0.6451, 0.9916], ["O", 0.9855, 0.6798, 0.8597], ["O", 0.9919, 0.8457, 0.657], ["O", 0.2266, 0.1858, 0.599], ["O", 0.5165, 0.71, 0.5197], ["O", 0.1805, 0.3298, 0.4532], ["O", 0.1168, 0.6367, 0.7958], ["O", 0.0347, 0.2892, 0.8137], ["Si", 0.8836, 0.4531, 0.9365], ["Si", 0.7722, 0.4294, 0.5629], ["O", 0.3774, 0.886, 0.4187], ["O", 0.9936, 0.6703, 0.7129], ["O", 0.6649, 0.9255, 0.5012], ["O", 0.3075, 0.0256, 0.8372], ["O", 0.0857, 0.8342, 0.5153], ["O", 0.3918, 0.8193, 0.8144], ["P", 0.689, 0.7189, 0.79], ["O", 0.7464, 0.2274, 0.4591], ["O", 0.0265, 0.9604, 0.4493], ["O", 0.3972, 0.3432, 0.5901], ["O", 0.1816, 0.0142, 0.9611], ["O", 0.0944, 0.6087, 0.5508], ["O", 0.3929, 0.5725, 0.5671], ["O", 0.8714, 0.3525, 0.7605], ["O", 0.6948, 0.0111, 0.9652], ["O", 0.1858, 0.8859, 0.7843], ["O", 0.1738, 0.5086, 0.7009], ["O", 0.8971, 0.1646, 0.8888], ["P", 0.7792, 0.2255, 0.5047], ["O", 0.9107, 0.3744, 0.9767], ["O", 0.5417, 0.2411, 0.9475], ["O", 0.0067, 0.5109, 0.9166], ["O", 0.5616, 0.9109, 0.6423], ["O", 0.354, 0.3333, 0.6878], ["O", 0.0601, 0.4211, 0.5043], ["O", 0.6734, 0.6546, 0.7463], ["P", 0.6181, 0.9218, 0.9368], ["P", 0.4684, 0.1584, 0.4678], ["O", 0.4717, 0.0634, 0.5051], ["O", 0.0093, 0.0277, 0.803], ["O", 0.5576, 0.7246, 0.6851], ["O", 0.5217, 0.2765, 0.4782], ["O", 0.9503, 0.496, 0.8156], ["O", 0.2535, 0.2599, 0.8298], ["O", 0.0683, 0.619, 0.6436], ["P", 0.1076, 0.6258, 0.688], ["O", 0.7473, 0.4901, 0.662], ["Si", 0.4118, 0.4829, 0.6045], ["O", 0.7402, 0.3528, 0.5228], ["O", 0.8305, 0.5471, 0.4814], ["O", 0.8026, 0.6545, 0.8069]]}, "structure_after_r2scan": {"lattice_angstrom": [[10.88, 0.0, 0.0], [0.0, 10.88, 0.0], [0.0, 0.0, 33.503]], "sites_fractional": [["Si", 0.0535, 0.0362, 0.4055], ["Si", 0.2657, 0.2572, 0.4175], ["Si", 0.9861, 0.4723, 0.4017], ["Si", 0.2669, 0.7894, 0.4049], ["Si", 0.4719, 0.9891, 0.3997], ["Si", 0.7823, 0.2687, 0.4127], ["Si", 0.4799, 0.4795, 0.3992], ["Si", 0.683, 0.6915, 0.4083], ["Si", 0.1263, 0.3692, 0.3603], ["Si", 0.3668, 0.1352, 0.361], ["Si", 0.1271, 0.8823, 0.362], ["Si", 0.3619, 0.6277, 0.3667], ["Si", 0.6305, 0.3623, 0.368], ["Si", 0.8787, 0.1194, 0.3714], ["Si", 0.6183, 0.8646, 0.3672], ["Si", 0.8628, 0.6209, 0.3685], ["Si", 0.9949, 0.2423, 0.3252], ["Si", 0.2504, 0.0032, 0.3222], ["Si", 0.9942, 0.748, 0.3267], ["Si", 0.248, 0.5016, 0.324], ["Si", 0.5044, 0.2502, 0.3244], ["Si", 0.7508, 0.9956, 0.3282], ["Si", 0.4936, 0.7461, 0.325], ["Si", 0.7476, 0.4942, 0.3257], ["Si", 0.125, 0.125, 0.2841], ["Si", 0.375, 0.375, 0.2841], ["Si", 0.125, 0.625, 0.2841], ["Si", 0.375, 0.875, 0.2841], ["Si", 0.625, 0.125, 0.2841], ["Si", 0.875, 0.375, 0.2841], ["Si", 0.625, 0.625, 0.2841], ["Si", 0.875, 0.875, 0.2841], ["Si", 0.0, 0.0, 0.2436], ["Si", 0.25, 0.25, 0.2436], ["Si", 0.0, 0.5, 0.2436], ["Si", 0.25, 0.75, 0.2436], ["Si", 0.5, 0.0, 0.2436], ["Si", 0.75, 0.25, 0.2436], ["Si", 0.5, 0.5, 0.2436], ["Si", 0.75, 0.75, 0.2436], ["Si", 0.125, 0.375, 0.203], ["Si", 0.375, 0.125, 0.203], ["Si", 0.125, 0.875, 0.203], ["Si", 0.375, 0.625, 0.203], ["Si", 0.625, 0.375, 0.203], ["Si", 0.875, 0.125, 0.203], ["Si", 0.625, 0.875, 0.203], ["Si", 0.875, 0.625, 0.203], ["Si", 0.0, 0.25, 0.1624], ["Si", 0.25, 0.0, 0.1624], ["Si", 0.0, 0.75, 0.1624], ["Si", 0.25, 0.5, 0.1624], ["Si", 0.5, 0.25, 0.1624], ["Si", 0.75, 0.0, 0.1624], ["Si", 0.5, 0.75, 0.1624], ["Si", 0.75, 0.5, 0.1624], ["Si", 0.125, 0.125, 0.1218], ["Si", 0.375, 0.375, 0.1218], ["Si", 0.125, 0.625, 0.1218], ["Si", 0.375, 0.875, 0.1218], ["Si", 0.625, 0.125, 0.1218], ["Si", 0.875, 0.375, 0.1218], ["Si", 0.625, 0.625, 0.1218], ["Si", 0.875, 0.875, 0.1218], ["Si", 0.9933, 0.0106, 0.0821], ["Si", 0.2564, 0.2381, 0.0785], ["Si", 0.0026, 0.4975, 0.081], ["Si", 0.249, 0.7499, 0.0831], ["Si", 0.4984, 0.0039, 0.0815], ["Si", 0.7456, 0.2574, 0.0778], ["Si", 0.5053, 0.4984, 0.0796], ["Si", 0.7538, 0.7455, 0.0848], ["Si", 0.1378, 0.3789, 0.0409], ["Si", 0.377, 0.1023, 0.0327], ["Si", 0.1123, 0.8717, 0.0478], ["Si", 0.3839, 0.6408, 0.0423], ["Si", 0.6116, 0.3666, 0.0327], ["Si", 0.8794, 0.1365, 0.0369], ["Si", 0.6372, 0.8811, 0.0482], ["Si", 0.8647, 0.6169, 0.0429], ["Si", 0.0063, 0.2725, 0.998], ["Si", 0.2415, 0.9392, 0.9985], ["Si", 0.9684, 0.7692, 0.0097], ["Si", 0.286, 0.493, 0.0039], ["Si", 0.4421, 0.2571, 0.9843], ["Si", 0.7738, 0.9758, 0.0048], ["Si", 0.5301, 0.7584, 0.0047], ["Si", 0.7137, 0.536, 0.9997], ["O", 0.4304, 0.6996, 0.7483], ["O", 0.7433, 0.8597, 0.6888], ["O", 0.9867, 0.2154, 0.6069], ["O", 0.3342, 0.1652, 0.4533], ["O", 0.8034, 0.3205, 0.8336], ["P", 0.6003, 0.0304, 0.5227], ["O", 0.7151, 0.5743, 0.5612], ["Si", 0.0113, 0.7535, 0.6179], ["O", 0.1761, 0.2071, 0.7632], ["O", 0.693, 0.8064, 0.5844], ["Si", 0.0636, 0.6034, 0.8868], ["O", 0.3763, 0.3761, 0.413], ["Si", 0.939, 0.6565, 0.8116], ["O", 0.4296, 0.1659, 0.6316], ["O", 0.665, 0.8542, 0.7847], ["O", 0.5809, 0.5852, 0.4187], ["O", 0.3216, 0.2037, 0.9565], ["P", 0.4223, 0.7057, 0.5479], ["O", 0.3892, 0.3995, 0.9869], ["O", 0.8023, 0.3611, 0.9052], ["O", 0.4678, 0.1513, 0.7093], ["O", 0.2294, 0.5633, 0.9648], ["O", 0.8743, 0.8723, 0.9915], ["O", 0.2686, 0.8047, 0.9744], ["Si", 0.1937, 0.1458, 0.9436], ["Si", 0.2935, 0.9489, 0.7951], ["P", 0.5335, 0.6366, 0.7216], ["P", 0.6117, 0.8624, 0.6823], ["Si", 0.0133, 0.8232, 0.6991], ["P", 0.6502, 0.4247, 0.6388], ["O", 0.3194, 0.9799, 0.6863], ["O", 0.4514, 0.7817, 0.5876], ["O", 0.1359, 0.3783, 0.5762], ["O", 0.7259, 0.7433, 0.4525], ["O", 0.9919, 0.9246, 0.7319], ["O", 0.1859, 0.7699, 0.4456], ["O", 0.1508, 0.1476, 0.4084], ["Si", 0.2403, 0.4265, 0.6659], ["P", 0.7992, 0.2494, 0.8762], ["O", 0.2936, 0.7556, 0.5368], ["O", 0.8257, 0.7531, 0.52], ["O", 0.0772, 0.2237, 0.9583], ["O", 0.3256, 0.588, 0.811], ["O", 0.1938, 0.1339, 0.8955], ["O", 0.9157, 0.4523, 0.5664], ["O", 0.5136, 0.8527, 0.9647], ["O", 0.1866, 0.4284, 0.7864], ["O", 0.2585, 0.5314, 0.483], ["O", 0.9523, 0.7945, 0.7892], ["O", 0.1196, 0.8057, 0.5904], ["P", 0.3631, 0.1952, 0.5896], ["Si", 0.5415, 0.168, 0.9053], ["O", 0.1554, 0.5186, 0.856], ["P", 0.1548, 0.2862, 0.7974], ["Si", 0.5678, 0.8738, 0.5938], ["P", 0.1542, 0.4587, 0.469], ["O", 0.6758, 0.8341, 0.9099], ["O", 0.7745, 0.5376, 0.9542], ["O", 0.426, 0.1954, 0.8759], ["O", 0.9051, 0.1932, 0.5161], ["P", 0.0139, 0.9201, 0.7797], ["O", 0.5382, 0.9404, 0.7138], ["P", 0.8975, 0.3631, 0.8003], ["Si", 0.2914, 0.1565, 0.8611], ["O", 0.1609, 0.7619, 0.6955], ["P", 0.1897, 0.5469, 0.8125], ["O", 0.6766, 0.1517, 0.5283], ["O", 0.0717, 0.53, 0.4379], ["O", 0.4986, 0.5144, 0.7087], ["O", 0.2999, 0.5164, 0.633], ["O", 0.0402, 0.7113, 0.9715], ["Si", 0.4185, 0.6989, 0.797], ["Si", 0.7796, 0.7073, 0.5636], ["O", 0.5369, 0.0767, 0.4348], ["O", 0.559, 0.9984, 0.567], ["O", 0.5551, 0.6673, 0.8138], ["O", 0.8972, 0.7063, 0.5932], ["O", 0.8896, 0.3713, 0.419], ["O", 0.5323, 0.0195, 0.9136], ["Si", 0.4577, 0.2459, 0.6717], ["O", 0.3773, 0.0092, 0.7596], ["Si", 0.0678, 0.8338, 0.4661], ["P", 0.4129, 0.018, 0.7147], ["O", 0.1595, 0.6968, 0.9073], ["O", 0.5876, 0.3147, 0.6623], ["Si", 0.1795, 0.6999, 0.9557], ["O", 0.6619, 0.2059, 0.8782], ["P", 0.8335, 0.6904, 0.4779], ["O", 0.7034, 0.3651, 0.5991], ["O", 0.1226, 0.3526, 0.6493], ["O", 0.5375, 0.5025, 0.6228], ["Si", 0.0504, 0.4669, 0.5482], ["Si", 0.1486, 0.7459, 0.5467], ["P", 0.1035, 0.2782, 0.6087], ["O", 0.9467, 0.7505, 0.4569], ["O", 0.6108, 0.6418, 0.9906], ["O", 0.9704, 0.677, 0.8584], ["O", 0.9788, 0.8505, 0.6535], ["O", 0.2208, 0.1937, 0.6068], ["O", 0.5169, 0.717, 0.5177], ["O", 0.176, 0.3317, 0.4503], ["O", 0.1039, 0.6402, 0.7944], ["O", 0.0221, 0.2952, 0.8154], ["Si", 0.8756, 0.445, 0.9375], ["Si", 0.7703, 0.4361, 0.5611], ["O", 0.3741, 0.8891, 0.4179], ["O", 0.9763, 0.67, 0.7092], ["O", 0.6627, 0.935, 0.5005], ["O", 0.2925, 0.0401, 0.8317], ["O", 0.0835, 0.8296, 0.5139], ["O", 0.3617, 0.8257, 0.8106], ["P", 0.6709, 0.722, 0.7898], ["O", 0.7531, 0.2231, 0.4594], ["O", 0.0392, 0.9698, 0.4495], ["O", 0.3924, 0.342, 0.5867], ["O", 0.1743, 0.0108, 0.9621], ["O", 0.101, 0.606, 0.5509], ["O", 0.3959, 0.5724, 0.5633], ["O", 0.8603, 0.3359, 0.7598], ["O", 0.6925, 0.0039, 0.9638], ["O", 0.1589, 0.9016, 0.7804], ["O", 0.1736, 0.523, 0.6993], ["O", 0.8926, 0.1563, 0.8819], ["P", 0.7814, 0.23, 0.5051], ["O", 0.9122, 0.3701, 0.9772], ["O", 0.5442, 0.2423, 0.9468], ["O", 0.9926, 0.5071, 0.9148], ["O", 0.5647, 0.9108, 0.6411], ["O", 0.3429, 0.3352, 0.6824], ["O", 0.0597, 0.4224, 0.5027], ["O", 0.6546, 0.6477, 0.7473], ["P", 0.6106, 0.918, 0.9361], ["P", 0.4698, 0.1643, 0.4659], ["O", 0.4726, 0.0771, 0.505], ["O", 0.9705, 0.0277, 0.8006], ["O", 0.5474, 0.7298, 0.6855], ["O", 0.5275, 0.2828, 0.4731], ["O", 0.9332, 0.4995, 0.8087], ["O", 0.2392, 0.2717, 0.8342], ["O", 0.0677, 0.6272, 0.6419], ["P", 0.0985, 0.6353, 0.6869], ["O", 0.7382, 0.4981, 0.661], ["Si", 0.4067, 0.4825, 0.601], ["O", 0.7388, 0.3595, 0.5209], ["O", 0.8398, 0.5564, 0.4803], ["O", 0.7825, 0.6593, 0.8083]]}, "definitions": "The barrier for holes is the channel's valence edge less the insulator's, and that for electrons is the insulator's conduction edge less the channel's. By our own rule, the glass's valence edge passes over one filled level for every 20 anions, which in oxides usually puts it 0.2 to 0.7 eV under the highest, and with nitrogen can put it further. Its conduction edge passes over up to as many empty levels that are spread over fewer than ten atoms.", "run_times": ["r²SCAN and HSE06 on the channel's crystal in our DFT code (8 atoms): 26 s on 16 vCPUs (Intel Xeon).", "melt, quench and vibrations of the glass with PET-MAD, 6 runs (117 atoms): 1,514 to 3,008 s each on 4 vCPUs (AMD EPYC, Intel Xeon).", "r²SCAN relaxation of the glass in our DFT code, 6 runs (117 atoms): 183 to 1,057 s each on 16 vCPUs (AMD EPYC).", "levels of the glass in our DFT code, once with HSE06 and twice with dielectric-dependent PBE0, 6 runs (117 atoms): 254 to 480 s each on 16 vCPUs (AMD EPYC).", "melt and quench of the insulator on the channel with PET-MAD, 10 runs (234 atoms): 534 to 1,705 s each on 16 vCPUs (AMD EPYC, Intel Xeon).", "r²SCAN relaxation of the stack in our DFT code, 10 runs (234 atoms): 142 to 452 s each on 16 vCPUs (AMD EPYC, Intel Xeon)."]}